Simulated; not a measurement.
{"formula": "YSc5Mg6", "space_group": "Immm", "property": "optical response and colour of a metal", "method": {"name": "r²SCAN", "program": "dft", "known_error": "In our tests on 21 metals, its reflectance near 633 nm missed the measured one by 4 percentage points in the median, but by 19 to 28 in copper, TiN and AuAl₂, and in an earlier test by 38 in VN."}, "notes": ["The spectrum is that of independent particles, without local fields or spin–orbit coupling. The free electrons' damping isn't calculated, but taken as 0.1 eV. The transitions between bands are smeared by 0.1 eV, and their lifetimes, which would smooth peaks and dips, are left out.", "A reflectance is a flat surface's at normal incidence, and the colour is that of its mirror reflection in daylight. They and ε are means over polarisations. The film is free-standing and has that mean ε, and the sunlight is AM1.5G. The sphere is far smaller than the wavelength, and a value for a range is a mean over photon energy.", "The lowest plasmon is taken as the first energy at which ε₁ rises through zero with an ε₂ under 2, or under 5 if that zero is sharp. The strongest peak of energy loss can lie far higher. Over 8 eV ε₁ often grazes zero, so the plasmon can be many eV wide, and another zero could have counted. Its energy hasn't been tested against measurement."], "values": {"unscreened_plasma_energy_of_free_electrons_eV": 3.77, "least_unscreened_plasma_energy_over_polarisations_eV": 3.72, "polarisation_of_plasmon_and_onset": "none, as they are those of the mean ε", "lowest_plasmon_eV": 11.64, "interband_onset_eV": null, "reflectance_percent": {"450 nm": 53, "550 nm": 58, "633 nm": 57, "650 nm": 57}, "permittivity_at_633_nm": {"ε1": -4.2, "ε2": 17}, "interband_ε2": {"0.5 eV": 22, "0.75 eV": 21, "1 eV": 16, "1.25 eV": 22, "1.5 eV": 23, "2 eV": 17, "3 eV": 7.6, "5 eV": 6.8}, "plasmonic_quality_−ε1/ε2_at_633_nm": 0.24, "colour_CIELAB": {"L*": 80, "a*": -3, "b*": 3, "C*": 4}, "sunlight_absorbed_by_an_opaque_piece_percent": 42, "daylight_through_a_10_nm_film_percent": 29, "width_of_hyperbolic_range_eV": 0.0, "absorption_of_a_small_sphere_in_water_um2_per_um3": {"400 to 700 nm": 24, "700 to 1350 nm": 6.7}, "mean_interband_ε2_from_800_to_2500_nm": 21}, "structure": {"cell": {"a": 5.126, "b": 7.32, "c": 15.378}, "sites": [["Y", "2a", 0, 0, 0], ["Sc", "2d", 0.5, 0, 0.5], ["Sc", "4i", 0, 0, 0.3327], ["Sc", "4j", 0.5, 0, 0.1648], ["Mg", "4h", 0, 0.2382, 0.5], ["Mg", "8l", 0, 0.2559, 0.1699]], "relaxed_in": "r²SCAN", "starting_structure": "a calculated one from the Alexandria database"}, "ground_state": {"method": "r²SCAN", "program": "dft", "energy_above_hull_meV_per_atom": 13, "magnetic_order": "none"}, "notes_on_the_results": {"notes": ["The free electrons' plasma energy is 3.77 eV (3.8 along a, 3.7 along b and 3.8 along c). The mean ε₁ first rises through zero at 1.08 eV, but with an ε₂ of 17 that is too damped to count as a plasmon. The lowest zero that is sharp, or has little loss, is the plasmon at 11.64 eV.", "Up to 8 eV, the mean ε₂ of the transitions between bands has local peaks of 24 at 1.4 eV and 10 at 5.4 eV. It is already over 1 at 0.3 eV, the lowest energy that is looked at, so no onset is given. A clear window, in which it stays under 1 just above the plasmon, is looked for only where the plasmon lies under 5 eV.", "Between 0.5 and 5 eV, a small sphere of it in water absorbs with its most prominent peak at 3.43 eV, where its cross-section for each volume is 71 μm² per μm³ and ε is −2.2 + 4.6i. The sphere's plasmon needs ε₁ near −3.5 and a small ε₂.", "From 4.77 eV to 5.02 eV, ε₁ is negative for one polarisation and positive for another, and that is the widest of several such stretches. But to count as hyperbolic it has to be larger in size than ε₂ in both, and no such range is 0.05 eV wide. Within that stretch it comes nearest at 4.97 eV, where ε is 0.60 + 7.3i along a, −0.57 + 6.6i along b and −0.22 + 6.5i along c."]}, "run_times": {"this_property": ["r²SCAN single point with independent-particle optics (12 atoms, 192 k-points, 96-point k-mesh for the optics, 176 bands, k·p interpolation between the k-points): 2.0 min on 4 vCPUs (AMD EPYC)."]}}